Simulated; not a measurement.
{"formula": "LiCa2LaSe4", "space_group": "P2/m", "property": "relaxed structure and formation energy", "method": {"name": "r²SCAN+rVV10", "program": "dft"}, "notes": ["A learned potential took the relaxation's first steps, and DFT finished it. No distortion of lower symmetry was looked for, except any that an order of spins or orbitals brings, so the crystal may be unstable against one.", "The hull is built from a list of measured and predicted phases of these elements, in the same method. Most of those were relaxed by a learned potential and then loosely by DFT, which in a few left the potential's cell as it was.", "A label such as Ca1 counts that element's sites, in the structure's order.", "The formation energy is relative to bcc Li, fcc Ca, double hcp La and trigonal Se.", "Our list of phases has no other structure of this formula, so none was compared.", "The gap in r²SCAN+rVV10 is typically 20 to 30% too narrow, by our tests."], "values": {"formation_energy_eV_per_atom": -2.129, "energy_above_hull_meV_per_atom": 42, "cohesive_energy_eV_per_atom": 4.77, "band_gap_eV": 1.72, "gap_is_direct": true, "least_direct_gap_eV": 1.72, "density_g_per_cm3": 4.33, "volume_Å3_per_atom": 26.0, "magnetic_order": "none", "dimensions_of_bonding": 3, "is_polar": false, "nearest_neighbours_Å": {"Li–Se": 2.89, "Ca–Se": 2.91, "La–Se": 2.95}, "neighbours": {"Li": "6 Se (2 at 2.89 and 4 at 2.98 Å) [LiSe₆ octahedron]", "Ca1": "6 Se (2 at 2.91 and 4 at 2.96 Å) [CaSe₆ octahedron]", "Ca2": "6 Se (2 at 2.97 and 4 at 2.98 Å) [CaSe₆ octahedron]", "La": "6 Se (2 at 2.95 and 4 at 3.00 Å) [LaSe₆ octahedron]", "Se1": "1 Li at 2.89 Å, 3 Ca (2 at 2.96 and 1 at 2.97 Å) and 2 La at 3.00 Å", "Se2": "3 Ca (1 at 2.91 and 2 at 2.98 Å), 1 La at 2.95 Å and 2 Li at 2.98 Å"}, "lowest_mixture_of_other_formulas": [{"formula": "CaSe", "space_group": "Fm-3m", "share_of_atoms": 0.5, "formation_energy_eV_per_atom": -2.337, "structure_is_from": "the Materials Project"}, {"formula": "La2Se3", "space_group": "Pnma", "share_of_atoms": 0.312, "formation_energy_eV_per_atom": -2.356, "structure_is_by_analogy": true}, {"formula": "Li2Se", "space_group": "Fm-3m", "share_of_atoms": 0.188, "formation_energy_eV_per_atom": -1.42, "structure_is_from": "the Materials Project"}], "energy_above_that_mixture_meV_per_atom": 42}, "structure": {"cell": {"a": 7.152, "b": 4.234, "c": 7.26, "beta": 108.87}, "sites": [["Li", "1a", 0, 0, 0], ["Ca", "1f", 0, 0.5, 0.5], ["Ca", "1g", 0.5, 0, 0.5], ["La", "1e", 0.5, 0.5, 0], ["Se", "2m", 0.243, 0, 0.7495], ["Se", "2n", 0.2492, 0.5, 0.252]], "relaxed_in": "r²SCAN+rVV10", "before_relaxation": {"source": "a calculated one from the Alexandria database", "space_group": "P2/m", "cell": {"a": 7.196, "b": 4.267, "c": 7.309, "beta": 108.82}, "sites": [["Li", "1a", 0, 0, 0], ["Ca", "1f", 0, 0.5, 0.5], ["Ca", "1g", 0.5, 0, 0.5], ["La", "1e", 0.5, 0.5, 0], ["Se", "2m", 0.2438, 0, 0.7512], ["Se", "2n", 0.2493, 0.5, 0.2509]]}}, "notes_on_the_results": {"notes": ["Through its 6 Se, Li shares edges with 2 Li, 6 Ca and 4 La, and corners with 6 Ca. Through its 6 Se, Ca1 shares edges with 4 Li, 6 Ca and 2 La, and corners with 6 La. Through its 6 Se, Ca2 shares edges with 2 Li, 6 Ca and 4 La, and corners with 6 Li. Through its 6 Se, La shares edges with 4 Li, 6 Ca and 2 La, and corners with 6 Ca.", "No moments survive from a start with parallel spins.", "The band gap is direct, at Γ."], "on_the_method": {"known_error": "On compounds with a large volume per atom in our tests, it missed measured formation enthalpies by 0.06 eV per atom and volumes by 1.7% on average. Its competing phases and elements may have used any of our builds. Put on one zero, their energies agreed within 0.13 meV per atom in nine of ten, but about one magnetic run in fifty ended in another state."}}, "run_times": {"relaxation_and_ground_state": ["The learned potential PET-MAD, first guess at the structure, which DFT may not use (8 atoms): 9 s on 4 vCPUs (AMD EPYC).", "r²SCAN+rVV10 single point, 2 runs (8 atoms): 13 s (48 k-points, spin-polarised) and 20 s (200 k-points) on 4 vCPUs (Intel Xeon).", "r²SCAN+rVV10 relaxation (8 atoms, 48 k-points, 4 steps): 14 s on 4 vCPUs (Intel Xeon).", "r²SCAN+rVV10 single point with band energies (8 atoms, 48 k-points, bands at 114 k-points): 11 s on 16 vCPUs (Intel Xeon).", "r²SCAN+rVV10 single point with band energies (8 atoms, 48 k-points, bands at 5 k-points): 11 s on 4 vCPUs (Intel Xeon).", "Together these used 7.4 vCPU-minutes."]}}